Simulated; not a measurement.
{"formula": "TlH3F4", "space_group": "R-3c", "property": "relaxed structure and formation energy", "method": {"name": "r²SCAN", "program": "our DFT code", "known_error": "On oxides and halides in our tests, it missed measured formation enthalpies by 0.07 eV per atom and volumes by 1% on average. Its competing phases and elements may have used any of our builds. Put on one zero, their energies agreed within 0.13 meV per atom in nine of ten, but about one magnetic run in fifty ended in another state."}, "notes": ["The values with spin–orbit coupling rest on a further run, with no atom moved. All the others leave it out. In our tests on six compounds, our DFT code and VASP differed by 0.01 eV per atom on average in the coupling's effect on the formation energy.", "The hull is built from a list of measured and predicted phases of these elements, in the same method. Most of those were relaxed by a learned potential and then loosely by DFT, which in a few left the potential's cell as it was.", "Without spin–orbit coupling, which lowers free atoms of Tl, Pb, Bi and Po, the cohesive energy is too high.", "The formation energy leaves out zero-point energy, which matters with so much hydrogen.", "A label such as F1 counts that element's sites, in the structure's order.", "The formation energy is relative to hcp Tl, H₂ molecules and F₂ molecules.", "Our list of phases has no other structure of this formula, so none was compared.", "Without spin–orbit coupling, the gap in r²SCAN of a halide of Tl or Pb is typically about 10% too narrow.", "With spin–orbit coupling a gap in r²SCAN is usually too narrow, so it needn't be nearer the real one than the gap without."], "values": {"formation_energy_eV_per_atom": -1.77, "energy_above_hull_meV_per_atom": 0, "cohesive_energy_eV_per_atom": 3.35, "band_gap_eV": 5.53, "gap_is_direct": false, "least_direct_gap_eV": 6.02, "density_g_per_cm3": 4.54, "volume_Å3_per_atom": 12.96, "magnetic_order": "none", "formation_energy_with_spin_orbit_eV_per_atom": -1.744, "band_gap_with_spin_orbit_eV": 5.23, "least_direct_gap_with_spin_orbit_eV": 5.63, "dimensions_of_bonding": 3, "is_polar": false, "nearest_neighbours_Å": {"H–F": 0.98, "Tl–F": 2.85}, "neighbours": {"Tl": "8 F (6 at 2.85 and 2 at 3.01 Å) [TlF₈ cube]", "H": "1 F at 0.98 Å, facing 1 F at 1.42 Å (F–H···F 180°)", "F1": "3 H at 1.42 Å (bonded to other atoms) and 2 Tl at 3.01 Å (Tl–F–Tl 180°)", "F2": "1 H at 0.98 Å and 2 Tl at 2.85 Å (Tl–F–Tl 118°)"}, "lowest_mixture_of_other_formulas": [{"formula": "Tl2(HF)4(HF2)F", "space_group": "P2_1/c", "share_of_atoms": 0.583, "formation_energy_eV_per_atom": -1.782, "structure_is_by_analogy": true}, {"formula": "TlH4F5", "space_group": "I4_1/a", "share_of_atoms": 0.417, "formation_energy_eV_per_atom": -1.747, "structure_is_by_analogy": true}], "energy_above_that_mixture_meV_per_atom": -3}, "structure": {"cell": {"a": 7.731, "c": 12.02}, "sites": [["Tl", "6b", 0, 0, 0], ["H", "18e", 0.1842, 0, 0.25], ["F", "6a", 0, 0, 0.25], ["F", "18e", 0.311, 0, 0.25]], "relaxed_in": "r²SCAN", "before_relaxation": {"source": "a calculated one, made by putting other elements into a structure from the Materials Project or the Crystallography Open Database and relaxing it with the learned potential PET-OMat", "space_group": "R-3c", "cell": {"a": 7.708, "c": 13.621}, "sites": [["Tl", "6b", 0, 0, 0], ["H", "18e", 0.1817, 0, 0.25], ["F", "6a", 0, 0, 0.25], ["F", "18e", 0.3121, 0, 0.25]]}}, "notes_on_the_results": {"notes": ["DFT reaches this structure both by itself and after a learned potential has taken the relaxation's first steps. No distortion of lower symmetry was looked for, except any that an order of spins or orbitals brings, so the crystal may be unstable against one.", "Through its 8 F, Tl shares corners with 8 Tl.", "No moments survive from a start with parallel spins.", "The band gap is indirect, from Γ to the zone-boundary point k = (0, 0.5, 1). The least direct gap lies at the zone-boundary point k = (0, 0.5, 1). Here k is in the reciprocal axes of the conventional cell."]}, "run_times": {"relaxation_and_ground_state": ["The learned potential PET-MAD, first guess at the structure, which DFT may not use (16 atoms): 12 s on 4 vCPUs (AMD EPYC).", "Our DFT code, r²SCAN single point, 3 runs (16 atoms): from 5 s (32 k-points) to 9 s (50 k-points, spin-polarised) on 4 vCPUs (Intel Xeon), summing to 23 s.", "Our DFT code, r²SCAN relaxation, 3 runs (16 atoms): from 9 s (3×3×3 k-mesh, 7 steps) to 15 s (32 k-points, 5 steps) on 4 vCPUs (Intel Xeon), summing to 35 s.", "Our DFT code, r²SCAN relaxation (16 atoms, 243 k-points, 2 steps): 5 s on 16 vCPUs (AMD EPYC).", "Our DFT code, r²SCAN single point with band energies, 3 runs (16 atoms, 50 k-points): from 6 s (bands at 8 k-points) to 11 s (bands at 61 k-points) on 4 vCPUs, summing to 27 s.", "Our DFT code, r²SCAN+SOC single point with band energies, 2 runs (16 atoms, 32 k-points): 6 s (bands at 10 k-points) and 9 s (with a search for the band edges over many further k-points) on 16 vCPUs (AMD EPYC).", "Together these used 12 vCPU-minutes."]}}